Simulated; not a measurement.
{"formula": "Sr3Fe2O4Cl2", "space_group": "I4/mmm", "property": "infrared spectrum", "method": {"name": "r²SCAN+U (U = 2.5 eV on Fe), from the harmonic vibrations at Γ and the Born charges, with those charges from Berry phases, and with the electronic permittivity in HSE06", "program": "dft", "known_error": "In our tests of r²SCAN on 200 measured infrared and Raman lines of 41 crystals, half of the frequencies were within 1.6% and nine in ten within 7%, soft ones worst, but no intensity was compared with a measurement; none of those tests was on a magnet."}, "notes": ["By symmetry, the optical modes are 4A1g + B1g + 5Eg, seen in Raman spectra alone; 4A2u + 5Eu, seen in infrared spectra alone; and B2u, seen in neither.", "Only a few kinds of bond are examined in naming a mode's motion, so it may also stretch others.", "The magnetic order has less symmetry than the atoms, and the modes are averaged over its domains, so any splitting that it causes is left out.", "The lines are at their harmonic, transverse frequencies. Stability away from Γ wasn't calculated. Intensities are areas, averaged over directions and for a mole of the formula as it's written. A relative one has the largest as 100, and is null where symmetry forbids the line. Brackets give the direction of the field that is absorbed. Only the main shares of the kinetic energy are given.", "The remaining notes are on the crystal's structure and ground state.", "In our tests on oxides, the gap in r²SCAN with a U missed measured ones by 0.5 eV on average, and was about as often too wide as too narrow.", "r²SCAN+U can choose the wrong magnetic order, or give one to a crystal that really has none."], "caution": "Some of these results are doubtful; see the notes after them.", "structure": {"cell": {"a": 4.023, "c": 22.652}, "sites": [["Sr", "2a", 0, 0, 0], ["Sr", "4e", 0, 0, 0.1516], ["Fe", "4e", 0, 0, 0.4265], ["O", "8g", 0, 0.5, 0.0774], ["Cl", "4e", 0, 0, 0.2955]], "relaxed_in": "r²SCAN+U (U = 2.5 eV on Fe)", "starting_structure": "a calculated one from the Materials Project"}, "values": {"infrared_active_lines": 9, "strongest_line_cm-1": 292, "its_intensity_km_per_mol": 2591, "total_intensity_km_per_mol": 5730, "highest_polar_longitudinal_frequency_cm-1": 601, "lines": [{"frequency_cm-1": 69, "symmetry": "Eg", "relative_intensity": null, "raman_active": true, "kinetic_energy": "Sr 66%, Fe 16%"}, {"frequency_cm-1": 88, "symmetry": "Eu (⊥ c)", "relative_intensity": 1, "raman_active": false, "kinetic_energy": "Sr 60%, Cl 30%"}, {"frequency_cm-1": 109, "symmetry": "A1g", "relative_intensity": null, "raman_active": true, "kinetic_energy": "Sr 45%, Fe 31%"}, {"frequency_cm-1": 134, "symmetry": "A2u (∥ c)", "relative_intensity": 17, "raman_active": false, "kinetic_energy": "Cl 67%, Sr 31%"}, {"frequency_cm-1": 138, "symmetry": "Eu (⊥ c)", "relative_intensity": 5, "raman_active": false, "kinetic_energy": "Cl 54%, Sr 42%"}, {"frequency_cm-1": 150, "symmetry": "Eg", "relative_intensity": null, "raman_active": true, "kinetic_energy": "Fe 48%, Cl 26%, O 16%"}, {"frequency_cm-1": 165, "symmetry": "A2u (∥ c)", "relative_intensity": 1, "raman_active": false, "kinetic_energy": "Fe 48%, Sr 38%"}, {"frequency_cm-1": 165, "symmetry": "B2u", "relative_intensity": null, "raman_active": false, "kinetic_energy": "O 100%"}, {"frequency_cm-1": 171, "symmetry": "Eg", "relative_intensity": null, "raman_active": true, "kinetic_energy": "Cl 65%, Sr 25%"}, {"frequency_cm-1": 173, "symmetry": "Eu (⊥ c)", "relative_intensity": 18, "raman_active": false, "kinetic_energy": "Sr 47%, Fe 38%"}, {"frequency_cm-1": 175, "symmetry": "A1g", "relative_intensity": null, "raman_active": true, "kinetic_energy": "Fe 61%, Sr 34%"}, {"frequency_cm-1": 208, "symmetry": "A1g", "relative_intensity": null, "raman_active": true, "kinetic_energy": "Cl 81%, Sr 16%"}, {"frequency_cm-1": 210, "symmetry": "A2u (∥ c)", "relative_intensity": 2, "raman_active": false, "kinetic_energy": "Sr 78%"}, {"frequency_cm-1": 218, "symmetry": "B1g", "relative_intensity": null, "raman_active": true, "kinetic_energy": "O 100%"}, {"frequency_cm-1": 292, "symmetry": "Eu (⊥ c)", "relative_intensity": 100, "raman_active": false, "kinetic_energy": "O 77%, Fe 23%"}, {"frequency_cm-1": 300, "symmetry": "Eg", "relative_intensity": null, "raman_active": true, "kinetic_energy": "O 78%, Fe 22%"}, {"frequency_cm-1": 339, "symmetry": "A2u (∥ c)", "relative_intensity": 19, "raman_active": false, "kinetic_energy": "O 80%"}, {"frequency_cm-1": 390, "symmetry": "A1g", "relative_intensity": null, "raman_active": true, "kinetic_energy": "O 86%"}, {"frequency_cm-1": 519, "symmetry": "Eg", "relative_intensity": null, "raman_active": true, "kinetic_energy": "O 94%", "motion": "stretches Fe–O"}, {"frequency_cm-1": 521, "symmetry": "Eu (⊥ c)", "relative_intensity": 58, "raman_active": false, "kinetic_energy": "O 93%", "motion": "stretches Fe–O"}]}, "ground_state": {"method": "r²SCAN+U", "program": "dft", "energy_above_hull_meV_per_atom": 41, "magnetic_order": "antiferromagnetic"}, "notes_on_the_results": {"notes": ["Those differ slightly, which adds to the error of any difference between the runs, and can by itself fail a check.", "The field's k-mesh was a little too coarse. So HSE06's response is corrected by half of the change that PBEsol+U shows from that mesh to a converged one, since HSE06's electronic permittivity changed by about that share in our tests. Uncorrected, the mean electronic permittivity is 3.90. In our tests HSE06's electronic permittivity was 5% below the measured one in MnO, and 7 to 25% below PBEsol+U's in four oxides.", "The Born charges, as means over directions and each element's atoms, are 2.47 for Sr, 2.29 for Fe, −2.28 for O and −1.43 for Cl. A line's dipole needn't follow from the mean Born charges, since their principal values run from 0.99 to 2.94 for Fe, from −3.16 to −1.52 for O and from −1.82 to −1.24 for Cl.", "The remaining notes are on the crystal's structure and ground state.", "The lowest calculated mixture of competing phases rests on the fitted energy of Fe, with which that metal's compounds are usually off by 0.1 eV for each of its atoms, and seldom by over 0.3. Alloys and other metal-rich compounds of Fe are left out in r²SCAN+U, and one of them might lower the mixture."]}, "run_times": {"this_property": ["r²SCAN+U finite-difference Γ-point phonons with their ground state (22 atoms, 36 k-points, spin-polarised): 5.5 min on 16 vCPUs (AMD EPYC).", "r²SCAN+U single point with Berry-phase polarisation, 15 runs (22 atoms, 4×4×4 k-mesh, spin-polarised): 17 to 42 s each on 16 vCPUs (AMD EPYC), summing to 6.8 min.", "HSE06 single point (22 atoms, 9 k-points, spin-polarised): 2.0 min on 16 vCPUs (AMD EPYC).", "HSE06 DFPT permittivity and Born charges with their ground state (22 atoms, 9 k-points, spin-polarised): 13 min on 32 vCPUs (AMD EPYC).", "PBEsol+U single point, 4 runs (22 atoms, spin-polarised): from 11 s (20 k-points, light settings) to 23 s (36 k-points) on 4 vCPUs (AMD EPYC), summing to 60 s.", "PBEsol+U single point (22 atoms, 100 k-points, spin-polarised): 15 s on 16 vCPUs (AMD EPYC).", "PBEsol+U search for the lowest filling of the orbitals, 2 runs (22 atoms, 9 k-points, spin-polarised, light settings): 7 to 30 s each on 4 vCPUs (AMD EPYC).", "PBEsol+U single point with band energies, 3 runs (22 atoms, 100 k-points, spin-polarised): from 16 s (bands at 17 k-points) to 26 s (bands at 63 k-points) on 16 vCPUs (AMD EPYC), summing to 60 s.", "PBEsol+U DFPT permittivity and Born charges with their ground state (22 atoms, 9 k-points, spin-polarised): 51 s on 16 vCPUs (AMD EPYC).", "PBEsol+U DFPT permittivity and Born charges with their ground state (22 atoms, 48 k-points, further k-points of its own for the field's response, spin-polarised): 55 s on 16 vCPUs (AMD EPYC).", "Together these used 12 vCPU-hours."]}}